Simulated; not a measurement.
{"formula": "Ag2MnCl4", "space_group": "I-42m", "property": "magnetic ground state among collinear orders", "method": {"name": "r²SCAN+U+rVV10 (U = 1.7 eV on Mn)", "program": "dft", "known_error": "On oxides and halides with a U in our tests, it told rightly whether a magnet has a net moment or is an antiferromagnet in 158 of 184, missed measured ordered moments by 0.3 μB on average, and gave an order to 10 of 11 that really have none. Its competing phases and elements may have used any of our builds. Put on one zero, their energies agreed within 0.13 meV per atom in nine of ten, but about one magnetic run in fifty ended in another state."}, "notes": ["The moments are spins alone, and a site's is that within a sphere whose radius is about 0.4 of its atom's shortest bond.", "In our tests on five chlorides and bromides, the gap in r²SCAN with a U was up to 1.5 eV too narrow."], "caution": "Some of these results are doubtful; see the notes after them.", "values": {"magnetic_order": "antiferromagnetic", "kind_of_order_is_decided_in_this_method": false, "net_moment_μB_per_formula_unit": 0.0, "site_moments_μB": {"Mn": [4.34, -4.34]}, "list_of_orders": [{"order": "the ground state's order (spins opposed in half of the Mn–Mn pairs at 5.43 Å and half at 7.17 Å)", "energy_meV_per_magnetic_atom": -0.4}, {"order": "spins opposed in all of the Mn–Mn pairs at 5.43 Å and half at 7.17 Å", "energy_meV_per_magnetic_atom": -0.4}, {"order": "spins opposed in none of the Mn–Mn pairs at 5.43 Å and all at 7.17 Å", "energy_meV_per_magnetic_atom": -0.3}, {"order": "parallel spins", "energy_meV_per_magnetic_atom": 0}]}, "structure": {"cell": {"a": 5.434, "c": 12.108}, "sites": [["Ag", "4d", 0, 0.5, 0.25], ["Mn", "2a", 0, 0, 0], ["Cl", "8i", 0.2577, 0.2577, 0.1087]], "relaxed_in": "r²SCAN+U+rVV10 (U = 1.7 eV on Mn)", "starting_structure": "a calculated one from the Alexandria database"}, "ground_state": {"method": "r²SCAN+U+rVV10", "program": "dft", "energy_above_hull_meV_per_atom": 96}, "notes_on_the_results": {"notes": ["By their coarse meshes of k-points, the list's energies can be several meV off.", "The lowest orders that were compared lie within 1 meV per magnetic atom of each other, so in this method the crystal would order only below about 10 K, if at all, unless other pairs of spins couple more strongly.", "The crystal's relaxation moved far from the starting structure.", "Another structure of this formula, one built by analogy in space group Cmmm, lies 80 meV per atom below the crystal.", "The magnetic order is undecided, since the lowest states are too close to rank with confidence. One of them has a net moment of 5.0 μB per formula unit, and the values are for another. Spins are opposed in half of the Mn–Mn pairs at 5.43 Å and in half at 7.17 Å. The spins form alternating (101) layers, 5.0 Å apart.", "This is the lowest state found from seven collinear starts. The list's distances and energies, per Mn, are from rougher runs with fewer k-points, on the structure relaxed from parallel spins. With the full k-points, and relaxed only where that promised a gain, this state lies 0.4 meV per Mn below parallel spins. Relaxing this order promised next to no gain, so its structure is the one to which the parallel start relaxed. The gap depends on the order: in r²SCAN+U+rVV10 and on the same k-points, another state, with a net moment of 5.0 μB per formula unit, has a gap that is 0.25 eV narrower."]}}